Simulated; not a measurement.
{"material": "amorphous In₅₆Ga₂₉Hf₁₅ oxide", "family": "amorphous oxide semiconductors", "design": {"base": "In", "second": "Ga", "second_percent": 29, "third": "Hf", "third_percent": 15, "fourth": null, "fourth_percent": 0}, "nominal_atomic_percent": {"Ga": 11.26, "Hf": 5.83, "In": 21.75, "O": 61.17}, "method": "One cell of this glass, which learned potentials quenched from the melt and DFT then relaxed. One cell's values scatter about the glass's. Springs kept the hot anions from pairing. So fast a quench leaves more disorder than a real glass has, and the composition may really crystallise or unmix. VASP then calculated the cells in r²SCAN+rVV10 at one k-point, without spin. A cell counts as relaxed if no force is over 0.15 eV/Å. A learned potential proposes how the ions follow a strain or a field, and directions in which it slides are pinned. That can leave one cell's modulus a fifth too high. The moduli are Voigt's averages, an upper bound. Neighbours are counted within 1.32 times the cation's usual distance to its three nearest anions, and their means are over the cations. The mean bond length averages each kind of bond's median. The formation energy is from the elements' crystals and molecules, whose runs had their own cutoff and k-meshes, with no correction. The electrons' responses are plain r²SCAN's. The spectrum is of independent electrons on a finer mesh, with the empty bands raised by HSE06's shift. Tauc's line is fitted where α is 30,000 to 200,000 per cm, and no gap is given where it ends well below the cells' lowest transitions. The index is at 633 nm, from ε∞ in a finite field, with that spectrum's dispersion.", "check_against_measurements": {"summary": "Against measurements on dense films and bulk glasses of oxides and oxynitrides, this method's mean error, and its root-mean-square error in a change, were: density 1% low and 5% (45 cases); Young's modulus 18% low and 21% (29 cases); index 1% high and 3% (34 cases); dielectric constant κ 3% low and 37% (76 cases); Tauc gap 13% low and 23% (31 cases, and 1 with no value). Over amorphous materials of all sorts, they were 1% high and 2% for 50 bond lengths, and 1% high and 13% for 53 coordination numbers. No formation energy or thermal conductivity was compared.", "properties": {"density": {"bar": "met", "least_change_taken_as_resolved": "12%"}, "Young's modulus": {"bar": "missed, with an error in a change of 21% (23% among films), against a bar of 11% and 64% for predicting no change", "least_change_taken_as_resolved": "26%"}, "refractive index": {"bar": "missed, with an error in a change of 4.1% among films, against a bar of 3.5% and 19% for predicting no change", "least_change_taken_as_resolved": "7%"}, "dielectric constant κ": {"bar": "missed, with an error in a change of 37% (45% among films), against a bar of 15% and 90% for predicting no change", "least_change_taken_as_resolved": "57%"}, "mean bond length": {"bar": "missed, with an error in a change of 2.7% among films, against a bar of 2% and 22% for predicting no change", "least_change_taken_as_resolved": "4%"}, "mean coordination number": {"bar": "missed, with an error in a change of 13% (15% among films), against a bar of 10% and 69% for predicting no change", "least_change_taken_as_resolved": "17%"}}}, "atoms_in_the_cell": {"Ga": 11, "Hf": 6, "In": 21, "O": 60}, "density_g_per_cm3": 6.991, "youngs_modulus_gpa": 131.489, "mean_coordination": 5.474, "mean_bond_length_angstrom": 2.087, "formation_energy_ev_per_atom": -2.191, "bulk_modulus_gpa": 127.555, "shear_modulus_gpa": 49.499, "failures": [], "structure_from_the_learned_potential": {"cubic_cell_side_angstrom": 10.756, "positions_angstrom": {"Ga": [[2.342, 5.525, 0.722], [9.451, 8.632, 9.85], [7.132, 2.025, 5.381], [6.954, 3.104, 10.319], [8.278, 3.602, 7.431], [6.653, 0.029, 0.028], [7.61, 6.596, 9.461], [4.057, 8.308, 0.588], [6.52, 7.097, 4.533], [9.29, 5.35, 0.759], [0.196, 9.972, 7.281]], "Hf": [[10.669, 2.025, 4.839], [4.988, 2.146, 7.656], [3.978, 2.399, 0.459], [1.783, 7.48, 8.42], [9.805, 1.337, 9.305], [0.588, 2.744, 1.575]], "In": [[9.428, 6.808, 6.684], [5.468, 7.063, 7.117], [2.621, 0.176, 2.91], [4.81, 3.105, 3.615], [1.996, 1.726, 7.724], [4.31, 10.132, 8.749], [8.631, 9.675, 4.704], [8.343, 4.55, 3.868], [0.101, 4.792, 8.996], [1.62, 8.763, 5.01], [5.836, 5.743, 1.263], [2.495, 4.967, 6.124], [9.402, 10.666, 1.942], [3.578, 6.646, 3.516], [7.479, 10.043, 7.838], [0.562, 5.115, 3.758], [0.251, 7.921, 2.099], [7.052, 8.444, 2.078], [4.133, 5.031, 9.146], [5.078, 10.301, 5.444], [1.692, 10.352, 10.633]], "O": [[6.116, 1.744, 0.449], [0.811, 0.759, 6.156], [3.321, 3.449, 7.449], [2.921, 8.749, 9.602], [7.329, 10.435, 1.708], [6.992, 7.255, 0.378], [1.062, 3.66, 5.3], [6.922, 3.095, 3.872], [7.346, 6.75, 6.108], [9.651, 5.69, 4.94], [1.803, 6.643, 4.718], [1.888, 8.969, 6.991], [8.357, 10.314, 9.937], [5.183, 1.725, 5.344], [3.75, 0.539, 7.054], [8.181, 8.078, 8.396], [5.359, 9.475, 10.485], [3.609, 1.335, 9.432], [8.908, 2.78, 5.86], [10.08, 8.764, 5.92], [4.046, 6.406, 0.077], [6.13, 0.695, 8.606], [8.886, 5.197, 8.088], [8.276, 2.65, 9.086], [10.032, 1.35, 0.594], [3.765, 4.703, 4.411], [0.876, 0.291, 8.898], [7.015, 6.049, 3.11], [6.712, 8.908, 4.178], [6.058, 5.959, 8.735], [0.237, 2.782, 8.409], [4.793, 7.149, 5.144], [4.845, 4.001, 1.622], [10.608, 9.289, 0.519], [0.897, 9.533, 3.264], [7.573, 4.612, 0.439], [7.22, 0.157, 5.835], [9.087, 8.706, 2.808], [5.343, 3.358, 9.41], [1.71, 4.351, 2.102], [0.74, 5.994, 7.328], [9.371, 6.701, 10.228], [2.167, 6.991, 1.925], [3.446, 6.338, 7.624], [3.449, 9.693, 4.372], [4.97, 7.633, 2.183], [4.041, 1.608, 2.402], [2.865, 3.983, 10.458], [0.039, 8.521, 8.607], [9.367, 0.2, 7.662], [10.022, 6.067, 2.252], [2.002, 1.558, 0.731], [6.578, 3.181, 6.89], [9.323, 0.699, 3.913], [9.987, 3.391, 3.131], [10.4, 4.017, 0.156], [1.089, 1.599, 3.23], [1.396, 6.196, 9.976], [5.524, 9.129, 7.261], [2.979, 9.666, 1.286]]}}, "structure_relaxed_by_dft": {"cubic_cell_side_angstrom": 10.735, "positions_angstrom": {"Ga": [[2.342, 5.516, 0.723], [9.435, 8.608, 9.837], [7.114, 2.018, 5.366], [6.936, 3.099, 10.311], [8.274, 3.602, 7.425], [6.625, 0.044, 10.714], [7.609, 6.556, 9.442], [4.04, 8.283, 0.582], [6.513, 7.096, 4.513], [9.28, 5.341, 0.777], [0.195, 9.955, 7.276]], "Hf": [[10.647, 2.018, 4.836], [4.982, 2.132, 7.647], [3.964, 2.396, 0.454], [1.79, 7.465, 8.392], [9.774, 1.311, 9.295], [0.577, 2.744, 1.577]], "In": [[9.428, 6.795, 6.683], [5.475, 7.039, 7.106], [2.614, 0.178, 2.908], [4.795, 3.109, 3.612], [1.992, 1.717, 7.703], [4.285, 10.084, 8.716], [8.607, 9.651, 4.702], [8.333, 4.546, 3.879], [0.13, 4.766, 8.981], [1.576, 8.772, 5.003], [5.829, 5.732, 1.267], [2.503, 4.958, 6.115], [9.383, 10.658, 1.95], [3.562, 6.693, 3.527], [7.464, 10.011, 7.813], [0.581, 5.109, 3.761], [0.243, 7.91, 2.092], [7.019, 8.454, 2.052], [4.125, 5.019, 9.125], [5.064, 10.257, 5.41], [1.688, 10.33, 10.623]], "O": [[6.076, 1.744, 0.464], [0.821, 0.734, 6.133], [3.33, 3.438, 7.436], [2.903, 8.715, 9.598], [7.314, 10.437, 1.669], [6.972, 7.245, 0.365], [1.079, 3.639, 5.294], [6.907, 3.099, 3.858], [7.351, 6.731, 6.088], [9.654, 5.657, 4.959], [1.789, 6.656, 4.717], [1.906, 8.958, 6.982], [8.372, 10.31, 9.908], [5.16, 1.721, 5.335], [3.746, 0.527, 7.028], [8.158, 8.054, 8.377], [5.348, 9.435, 10.447], [3.601, 1.319, 9.403], [8.896, 2.785, 5.843], [10.076, 8.746, 5.897], [4.044, 6.384, 0.074], [6.127, 0.678, 8.626], [8.871, 5.202, 8.109], [8.266, 2.638, 9.08], [10.007, 1.359, 0.598], [3.763, 4.729, 4.394], [0.863, 0.287, 8.887], [7.015, 6.035, 3.097], [6.676, 8.92, 4.159], [6.052, 5.913, 8.711], [0.229, 2.766, 8.381], [4.788, 7.158, 5.147], [4.819, 3.998, 1.609], [10.594, 9.282, 0.518], [0.871, 9.536, 3.245], [7.562, 4.609, 0.443], [7.204, 0.156, 5.829], [9.051, 8.686, 2.799], [5.321, 3.338, 9.4], [1.719, 4.341, 2.099], [0.752, 5.967, 7.311], [9.366, 6.704, 10.244], [2.167, 7.001, 1.917], [3.446, 6.332, 7.604], [3.431, 9.637, 4.35], [4.964, 7.621, 2.181], [4.023, 1.616, 2.403], [2.838, 3.966, 10.412], [0.029, 8.485, 8.57], [9.336, 0.211, 7.624], [10.017, 6.056, 2.275], [1.997, 1.557, 0.731], [6.567, 3.169, 6.891], [9.291, 0.705, 3.92], [9.968, 3.376, 3.129], [10.387, 4.01, 0.16], [1.08, 1.592, 3.227], [1.391, 6.199, 9.962], [5.519, 9.102, 7.24], [3.002, 9.669, 1.285]]}}, "run_times": ["melt and quench on the learned potential PET-MAD-S 1.6 (with VASP's single points, to correct its pressure), 6 runs (98 to 103 atoms): 1,770 to 4,856 s each on 16 vCPUs (AMD EPYC, Intel Xeon).", "r²SCAN+rVV10 relaxation in VASP, 6 runs (98 to 103 atoms): 2,621 to 7,723 s each on 16 vCPUs (AMD EPYC, Intel Xeon).", "r²SCAN response to a field in VASP, 4 runs (98 to 103 atoms): 1,390 to 3,184 s each on 16 vCPUs (AMD EPYC, Intel Xeon).", "r²SCAN+rVV10 force constants in VASP, 4 runs (98 to 103 atoms): 1,208 to 7,137 s each on 16 vCPUs (AMD EPYC, Intel Xeon).", "r²SCAN+rVV10 elastic constants in VASP, 6 runs (98 to 103 atoms): 2,569 to 9,080 s each on 16 vCPUs (AMD EPYC, Intel Xeon).", "HSE06 levels in VASP, 4 runs (98 to 103 atoms): 258 to 373 s each on 16 vCPUs (AMD EPYC, Intel Xeon).", "r²SCAN optical spectrum in VASP, 4 runs (98 to 103 atoms): 1,210 to 1,742 s each on 16 vCPUs (Intel Xeon)."]}